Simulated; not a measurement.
{"formula": "C14H18O4", "space_group": "P2_1", "property": "electric field gradients and quadrupole couplings", "method": {"name": "r²SCAN+rVV10", "program": "dft", "known_error": "In our tests on 74 crystals, 83 quadrupole couplings of various elements lay typically 10% from the measured ones, and within 25% four times in five, though small ones can be far off."}, "notes": ["The gradients are for atoms at rest. Vzz is the tensor's principal value of largest size. A coupling is the size of eQVzz/h, for the isotope's tabulated quadrupole moment Q (Stone, IAEA, INDC(NDS)-0833, 2021). A site's number counts its element's sites in the structure's order.", "Our tests had no ²H. Where water or a CH₃, NH₃ or NH₄ group turns, a measured coupling is an average, and can be far smaller.", "The remaining notes are on the crystal's structure and ground state.", "In a crystal of molecules, the gap in r²SCAN+rVV10 was typically 35 to 45% narrower than by G₀W₀ in our tests."], "caution": "Some of these results are doubtful; see the notes after them.", "structure": {"cell": {"a": 8.07, "b": 9.519, "c": 8.171, "beta": 100.89}, "sites": [["C", "2a", 0.0288, 0, 0.1954], ["C", "2a", 0.0556, 0.9295, 0.9102], ["C", "2a", 0.0593, 0.6859, 0.482], ["C", "2a", 0.0768, 0.5459, 0.0951], ["C", "2a", 0.1337, 0.5347, 0.9268], ["C", "2a", 0.133, 0.9151, 0.0955], ["C", "2a", 0.1863, 0.9484, 0.8046], ["C", "2a", 0.1892, 0.8684, 0.6621], ["C", "2a", 0.3154, 0.0473, 0.8512], ["C", "2a", 0.3219, 0.8778, 0.5746], ["C", "2a", 0.3881, 0.3818, 0.5619], ["C", "2a", 0.4413, 0.1994, 0.0738], ["C", "2a", 0.4492, 0.0604, 0.7674], ["C", "2a", 0.4519, 0.9726, 0.6308], ["H", "2a", -0.01, 0.8294, 0.8769], ["H", "2a", 0.014, 0.9469, 0.31], ["H", "2a", 0.0159, 0.6472, 0.1035], ["H", "2a", 0.0602, 0.1298, 0.5381], ["H", "2a", 0.0733, 0.7397, 0.3675], ["H", "2a", 0.1013, 0.096, 0.233], ["H", "2a", 0.18, 0.5361, 0.2017], ["H", "2a", 0.1643, 0.6125, 0.5154], ["H", "2a", 0.1933, 0.6311, 0.8951], ["H", "2a", 0.2249, 0.4489, 0.9302], ["H", "2a", 0.2644, 0.4016, 0.5921], ["H", "2a", 0.3223, 0.8152, 0.4645], ["H", "2a", 0.3897, 0.2762, 0.5092], ["H", "2a", 0.3974, 0.2566, 0.1727], ["H", "2a", 0.4623, 0.6235, 0.8719], ["H", "2a", 0.449, 0.6345, 0.1947], ["H", "2a", 0.495, 0.2734, 0.9959], ["H", "2a", 0.486, 0.3891, 0.6739], ["O", "2a", 0.0537, 0.7827, 0.6138], ["O", "2a", 0.2552, 0.8439, 0.1517], ["O", "2a", 0.297, 0.1283, 0.9839], ["O", "2a", 0.4106, 0.4859, 0.4422]], "relaxed_in": "r²SCAN+rVV10", "starting_structure": "a measured one from the Crystallography Open Database"}, "values": {"sites": {"C1": {"Vzz_1e21_V_per_m2": 0.3, "asymmetry": 0.98}, "C2": {"Vzz_1e21_V_per_m2": 0.55, "asymmetry": 0.66}, "C3": {"Vzz_1e21_V_per_m2": 4.54, "asymmetry": 0.07}, "C4": {"Vzz_1e21_V_per_m2": 0.93, "asymmetry": 0.87}, "C5": {"Vzz_1e21_V_per_m2": 0.68, "asymmetry": 0.92}, "C6": {"Vzz_1e21_V_per_m2": 5.59, "asymmetry": 0.07}, "C7": {"Vzz_1e21_V_per_m2": -0.6, "asymmetry": 0.76}, "C8": {"Vzz_1e21_V_per_m2": -3.47, "asymmetry": 0.18}, "C9": {"Vzz_1e21_V_per_m2": -3.46, "asymmetry": 0.22}, "C10": {"Vzz_1e21_V_per_m2": 0.73, "asymmetry": 0.83}, "C11": {"Vzz_1e21_V_per_m2": 4.51, "asymmetry": 0.07}, "C12": {"Vzz_1e21_V_per_m2": 4.58, "asymmetry": 0.05}, "C13": {"Vzz_1e21_V_per_m2": 0.76, "asymmetry": 0.33}, "C14": {"Vzz_1e21_V_per_m2": -3.51, "asymmetry": 0.14}, "H1": {"Vzz_1e21_V_per_m2": 2.66, "asymmetry": 0.02, "isotope": "2H", "quadrupole_coupling_size_MHz": 0.184, "highest_NQR_line_MHz": 0.139}, "H2": {"Vzz_1e21_V_per_m2": 2.83, "asymmetry": 0.02, "isotope": "2H", "quadrupole_coupling_size_MHz": 0.196, "highest_NQR_line_MHz": 0.148}, "H3": {"Vzz_1e21_V_per_m2": 2.8, "asymmetry": 0.02, "isotope": "2H", "quadrupole_coupling_size_MHz": 0.193, "highest_NQR_line_MHz": 0.146}, "H4": {"Vzz_1e21_V_per_m2": 2.76, "asymmetry": 0.08, "isotope": "2H", "quadrupole_coupling_size_MHz": 0.19, "highest_NQR_line_MHz": 0.147}, "H5": {"Vzz_1e21_V_per_m2": 2.72, "asymmetry": 0.09, "isotope": "2H", "quadrupole_coupling_size_MHz": 0.188, "highest_NQR_line_MHz": 0.145}, "H6": {"Vzz_1e21_V_per_m2": 2.73, "asymmetry": 0.02, "isotope": "2H", "quadrupole_coupling_size_MHz": 0.189, "highest_NQR_line_MHz": 0.142}, "H7": {"Vzz_1e21_V_per_m2": 2.75, "asymmetry": 0.01, "isotope": "2H", "quadrupole_coupling_size_MHz": 0.19, "highest_NQR_line_MHz": 0.143}, "H8": {"Vzz_1e21_V_per_m2": 2.71, "asymmetry": 0.08, "isotope": "2H", "quadrupole_coupling_size_MHz": 0.187, "highest_NQR_line_MHz": 0.145}, "H9": {"Vzz_1e21_V_per_m2": 2.79, "asymmetry": 0.02, "isotope": "2H", "quadrupole_coupling_size_MHz": 0.193, "highest_NQR_line_MHz": 0.145}, "H10": {"Vzz_1e21_V_per_m2": 2.73, "asymmetry": 0.01, "isotope": "2H", "quadrupole_coupling_size_MHz": 0.189, "highest_NQR_line_MHz": 0.142}, "H11": {"Vzz_1e21_V_per_m2": 2.8, "asymmetry": 0.1, "isotope": "2H", "quadrupole_coupling_size_MHz": 0.193, "highest_NQR_line_MHz": 0.15}, "H12": {"Vzz_1e21_V_per_m2": 2.89, "asymmetry": 0.14, "isotope": "2H", "quadrupole_coupling_size_MHz": 0.2, "highest_NQR_line_MHz": 0.157}, "H13": {"Vzz_1e21_V_per_m2": 2.68, "asymmetry": 0.09, "isotope": "2H", "quadrupole_coupling_size_MHz": 0.185, "highest_NQR_line_MHz": 0.143}, "H14": {"Vzz_1e21_V_per_m2": 2.8, "asymmetry": 0.09, "isotope": "2H", "quadrupole_coupling_size_MHz": 0.193, "highest_NQR_line_MHz": 0.149}, "H15": {"Vzz_1e21_V_per_m2": 2.73, "asymmetry": 0.09, "isotope": "2H", "quadrupole_coupling_size_MHz": 0.188, "highest_NQR_line_MHz": 0.145}, "H16": {"Vzz_1e21_V_per_m2": 2.85, "asymmetry": 0.1, "isotope": "2H", "quadrupole_coupling_size_MHz": 0.197, "highest_NQR_line_MHz": 0.153}, "H17": {"Vzz_1e21_V_per_m2": 2.65, "asymmetry": 0.08, "isotope": "2H", "quadrupole_coupling_size_MHz": 0.183, "highest_NQR_line_MHz": 0.141}, "H18": {"Vzz_1e21_V_per_m2": 2.62, "asymmetry": 0.08, "isotope": "2H", "quadrupole_coupling_size_MHz": 0.181, "highest_NQR_line_MHz": 0.14}, "O1": {"Vzz_1e21_V_per_m2": 17.5, "asymmetry": 0.69, "Vzz_axis": "at 31° to its shortest bond (to C)", "isotope": "17O", "quadrupole_coupling_size_MHz": 10.8, "highest_NQR_line_MHz": 3.01}, "O2": {"Vzz_1e21_V_per_m2": -16.8, "asymmetry": 0.25, "Vzz_axis": "at 90° to its shortest bond (to C)", "isotope": "17O", "quadrupole_coupling_size_MHz": 10.4, "highest_NQR_line_MHz": 3.08}, "O3": {"Vzz_1e21_V_per_m2": 17.6, "asymmetry": 0.73, "Vzz_axis": "at 30° to its shortest bond (to C)", "isotope": "17O", "quadrupole_coupling_size_MHz": 10.9, "highest_NQR_line_MHz": 3.01}, "O4": {"Vzz_1e21_V_per_m2": 17.5, "asymmetry": 0.73, "Vzz_axis": "at 31° to its shortest bond (to C)", "isotope": "17O", "quadrupole_coupling_size_MHz": 10.8, "highest_NQR_line_MHz": 2.99}}}, "ground_state": {"method": "r²SCAN+rVV10", "program": "dft", "energy_above_hull_meV_per_atom": 200, "magnetic_order": "none"}, "notes_on_the_results": {"notes": ["By Löwdin's projections, O1's p orbital along the axis of Vzz holds 1.25 electrons, and the two across it 1.73 each on average; O3's p orbital along the axis of Vzz holds 1.25 electrons, and the two across it 1.73 each on average; O4's p orbital along the axis of Vzz holds 1.25 electrons, and the two across it 1.73 each on average. These counts move charge from anions to cations, so they compare only between sites with like neighbours, and to about 0.03 electron. In our tests such counts followed large changes of a gradient, but not always those of about 10%.", "Where the asymmetry is near 1, Vzz's sign and axis say little.", "The remaining notes are on the crystal's structure and ground state.", "Its volume ends 5% smaller than in the measured structure from which it began. The calculation leaves out thermal and zero-point expansion."]}, "run_times": {"this_property": ["r²SCAN+rVV10 single point with electric field gradients (72 atoms, 60 k-points): 26 s on 16 vCPUs (AMD EPYC).", "r²SCAN+rVV10 single point (72 atoms, 60 k-points): 47 s on 16 vCPUs (AMD EPYC).", "Together these used 19 vCPU-minutes."]}}